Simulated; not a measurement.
{"formula": "C16H28N2O5", "space_group": "P1", "property": "electric field gradients and quadrupole couplings", "method": {"name": "r²SCAN+rVV10", "program": "dft", "known_error": "In our tests on 74 crystals, 83 quadrupole couplings of various elements lay typically 10% from the measured ones, and within 25% four times in five, though small ones can be far off."}, "notes": ["The gradients are for atoms at rest. Vzz is the tensor's principal value of largest size. A coupling is the size of eQVzz/h, for the isotope's tabulated quadrupole moment Q (Stone, IAEA, INDC(NDS)-0833, 2021). A site's number counts its element's sites in the structure's order.", "Our tests had no ²H, and no ¹⁴N in a molecule. Where water or a CH₃, NH₃ or NH₄ group turns, a measured coupling is an average, and can be far smaller.", "The remaining notes are on the crystal's structure and ground state.", "In a crystal of molecules, the gap in r²SCAN+rVV10 was typically 35 to 45% narrower than by G₀W₀ in our tests."], "caution": "Some of these results are doubtful; see the notes after them.", "values": {"sites": {"C1": {"Vzz_1e21_V_per_m2": 3.49, "asymmetry": 0.29}, "C2": {"Vzz_1e21_V_per_m2": -3.82, "asymmetry": 0.45}, "C3": {"Vzz_1e21_V_per_m2": 1.37, "asymmetry": 0.85}, "C4": {"Vzz_1e21_V_per_m2": 3.2, "asymmetry": 0.45}, "C5": {"Vzz_1e21_V_per_m2": 3.23, "asymmetry": 0.12}, "C6": {"Vzz_1e21_V_per_m2": 3.62, "asymmetry": 0.49}, "C7": {"Vzz_1e21_V_per_m2": 3.47, "asymmetry": 0.32}, "C8": {"Vzz_1e21_V_per_m2": 2.85, "asymmetry": 0.45}, "C9": {"Vzz_1e21_V_per_m2": 3.14, "asymmetry": 0.12}, "C10": {"Vzz_1e21_V_per_m2": 3.11, "asymmetry": 0.46}, "C11": {"Vzz_1e21_V_per_m2": -0.57, "asymmetry": 0.71}, "C12": {"Vzz_1e21_V_per_m2": 0.68, "asymmetry": 0.83}, "C13": {"Vzz_1e21_V_per_m2": 0.198, "asymmetry": 0.49}, "C14": {"Vzz_1e21_V_per_m2": 0.64, "asymmetry": 0.9}, "C15": {"Vzz_1e21_V_per_m2": 3.41, "asymmetry": 0.01}, "C16": {"Vzz_1e21_V_per_m2": -0.53, "asymmetry": 0.21}, "H1": {"Vzz_1e21_V_per_m2": 2.5, "asymmetry": 0.04, "isotope": "2H", "quadrupole_coupling_size_MHz": 0.173, "highest_NQR_line_MHz": 0.131}, "H2": {"Vzz_1e21_V_per_m2": 2.68, "asymmetry": 0.08, "isotope": "2H", "quadrupole_coupling_size_MHz": 0.185, "highest_NQR_line_MHz": 0.143}, "H3": {"Vzz_1e21_V_per_m2": 2.7, "asymmetry": 0.08, "isotope": "2H", "quadrupole_coupling_size_MHz": 0.187, "highest_NQR_line_MHz": 0.143}, "H4": {"Vzz_1e21_V_per_m2": 2.74, "asymmetry": 0.08, "isotope": "2H", "quadrupole_coupling_size_MHz": 0.19, "highest_NQR_line_MHz": 0.146}, "H5": {"Vzz_1e21_V_per_m2": 2.91, "asymmetry": 0.06, "isotope": "2H", "quadrupole_coupling_size_MHz": 0.201, "highest_NQR_line_MHz": 0.154}, "H6": {"Vzz_1e21_V_per_m2": 2.75, "asymmetry": 0.08, "isotope": "2H", "quadrupole_coupling_size_MHz": 0.19, "highest_NQR_line_MHz": 0.146}, "H7": {"Vzz_1e21_V_per_m2": 2.52, "asymmetry": 0.06, "isotope": "2H", "quadrupole_coupling_size_MHz": 0.174, "highest_NQR_line_MHz": 0.133}, "H8": {"Vzz_1e21_V_per_m2": 2.76, "asymmetry": 0.09, "isotope": "2H", "quadrupole_coupling_size_MHz": 0.191, "highest_NQR_line_MHz": 0.147}, "H9": {"Vzz_1e21_V_per_m2": 2.71, "asymmetry": 0.08, "isotope": "2H", "quadrupole_coupling_size_MHz": 0.188, "highest_NQR_line_MHz": 0.145}, "H10": {"Vzz_1e21_V_per_m2": 2.79, "asymmetry": 0.1, "isotope": "2H", "quadrupole_coupling_size_MHz": 0.193, "highest_NQR_line_MHz": 0.149}, "H11": {"Vzz_1e21_V_per_m2": 2.79, "asymmetry": 0.06, "isotope": "2H", "quadrupole_coupling_size_MHz": 0.193, "highest_NQR_line_MHz": 0.148}, "H12": {"Vzz_1e21_V_per_m2": 2.8, "asymmetry": 0.01, "isotope": "2H", "quadrupole_coupling_size_MHz": 0.193, "highest_NQR_line_MHz": 0.145}, "H13": {"Vzz_1e21_V_per_m2": 2.72, "asymmetry": 0.02, "isotope": "2H", "quadrupole_coupling_size_MHz": 0.188, "highest_NQR_line_MHz": 0.142}, "H14": {"Vzz_1e21_V_per_m2": 2.76, "asymmetry": 0.07, "isotope": "2H", "quadrupole_coupling_size_MHz": 0.191, "highest_NQR_line_MHz": 0.146}, "H15": {"Vzz_1e21_V_per_m2": 2.82, "asymmetry": 0.02, "isotope": "2H", "quadrupole_coupling_size_MHz": 0.195, "highest_NQR_line_MHz": 0.147}, "H16": {"Vzz_1e21_V_per_m2": 3.72, "asymmetry": 0.14, "isotope": "2H", "quadrupole_coupling_size_MHz": 0.257, "highest_NQR_line_MHz": 0.202}, "H17": {"Vzz_1e21_V_per_m2": 2.84, "asymmetry": 0.02, "isotope": "2H", "quadrupole_coupling_size_MHz": 0.196, "highest_NQR_line_MHz": 0.148}, "H18": {"Vzz_1e21_V_per_m2": 2.79, "asymmetry": 0.03, "isotope": "2H", "quadrupole_coupling_size_MHz": 0.193, "highest_NQR_line_MHz": 0.146}, "H19": {"Vzz_1e21_V_per_m2": 2.64, "asymmetry": 0.02, "isotope": "2H", "quadrupole_coupling_size_MHz": 0.183, "highest_NQR_line_MHz": 0.138}, "H20": {"Vzz_1e21_V_per_m2": 2.82, "asymmetry": 0.01, "isotope": "2H", "quadrupole_coupling_size_MHz": 0.195, "highest_NQR_line_MHz": 0.147}, "H21": {"Vzz_1e21_V_per_m2": 2.83, "asymmetry": 0.02, "isotope": "2H", "quadrupole_coupling_size_MHz": 0.195, "highest_NQR_line_MHz": 0.147}, "H22": {"Vzz_1e21_V_per_m2": 2.78, "asymmetry": 0.04, "isotope": "2H", "quadrupole_coupling_size_MHz": 0.192, "highest_NQR_line_MHz": 0.146}, "H23": {"Vzz_1e21_V_per_m2": 2.64, "asymmetry": 0.17, "isotope": "2H", "quadrupole_coupling_size_MHz": 0.183, "highest_NQR_line_MHz": 0.144}, "H24": {"Vzz_1e21_V_per_m2": 2.83, "asymmetry": 0.02, "isotope": "2H", "quadrupole_coupling_size_MHz": 0.195, "highest_NQR_line_MHz": 0.147}, "H25": {"Vzz_1e21_V_per_m2": 2.8, "asymmetry": 0.03, "isotope": "2H", "quadrupole_coupling_size_MHz": 0.193, "highest_NQR_line_MHz": 0.146}, "H26": {"Vzz_1e21_V_per_m2": 2.75, "asymmetry": 0.07, "isotope": "2H", "quadrupole_coupling_size_MHz": 0.19, "highest_NQR_line_MHz": 0.146}, "H27": {"Vzz_1e21_V_per_m2": 3.6, "asymmetry": 0.17, "isotope": "2H", "quadrupole_coupling_size_MHz": 0.249, "highest_NQR_line_MHz": 0.197}, "H28": {"Vzz_1e21_V_per_m2": 2.64, "asymmetry": 0.08, "isotope": "2H", "quadrupole_coupling_size_MHz": 0.182, "highest_NQR_line_MHz": 0.14}, "O1": {"Vzz_1e21_V_per_m2": 17.0, "asymmetry": 0.86, "isotope": "17O", "quadrupole_coupling_size_MHz": 10.5, "highest_NQR_line_MHz": 2.85}, "O2": {"Vzz_1e21_V_per_m2": -17.1, "asymmetry": 0.97, "isotope": "17O", "quadrupole_coupling_size_MHz": 10.6, "highest_NQR_line_MHz": 2.81}, "O3": {"Vzz_1e21_V_per_m2": -14.7, "asymmetry": 0.24, "isotope": "17O", "quadrupole_coupling_size_MHz": 9.12, "highest_NQR_line_MHz": 2.71}, "O4": {"Vzz_1e21_V_per_m2": -14.0, "asymmetry": 0.55, "isotope": "17O", "quadrupole_coupling_size_MHz": 8.64, "highest_NQR_line_MHz": 2.46}, "O5": {"Vzz_1e21_V_per_m2": -16.3, "asymmetry": 0.93, "isotope": "17O", "quadrupole_coupling_size_MHz": 10.1, "highest_NQR_line_MHz": 2.7}, "N1": {"Vzz_1e21_V_per_m2": -7.52, "asymmetry": 0.04, "Vzz_axis": "at 87° to its shortest bond (to C)", "isotope": "14N", "quadrupole_coupling_size_MHz": 3.72, "highest_NQR_line_MHz": 2.82}, "N2": {"Vzz_1e21_V_per_m2": -8.99, "asymmetry": 0.08, "Vzz_axis": "at 87° to its shortest bond (to C)", "isotope": "14N", "quadrupole_coupling_size_MHz": 4.45, "highest_NQR_line_MHz": 3.42}}}, "structure": {"cell": {"a": 5.783, "b": 7.503, "c": 9.835, "alpha": 99.48, "beta": 95.38, "gamma": 89.94}, "sites": [["C", "1a", 0, 0, 0], ["C", "1a", -0.0171, 0.4532, 0.0973], ["C", "1a", -0.0106, 0.4293, 0.2286], ["C", "1a", 0.0449, 0.6898, 0.8948], ["C", "1a", 0.0903, 0.1484, 0.651], ["C", "1a", 0.1284, 0.4956, 0.8935], ["C", "1a", 0.2893, 0.82, 0.11], ["C", "1a", 0.3414, 0.4687, 0.8121], ["C", "1a", 0.4009, 0.9566, 0.7376], ["C", "1a", 0.4387, 0.2767, 0.8046], ["C", "1a", 0.5568, 0.5304, 0.4935], ["C", "1a", 0.5596, 0.3225, 0.4741], ["C", "1a", 0.7718, 0.7745, 0.3998], ["C", "1a", 0.7072, 0.2626, 0.3514], ["C", "1a", 0.7729, 0.5828, 0.4303], ["C", "1a", 0.7724, 0.4376, 0.2998], ["H", "1a", -0.0162, 0.4123, 0.8371], ["H", "1a", 0.0653, 0.2829, 0.6248], ["H", "1a", 0.13, 0.098, 0.9836], ["H", "1a", 0.0973, 0.0543, 0.5542], ["H", "1a", 0.1517, 0.4002, 0.2853], ["H", "1a", 0.2196, 0.861, 0.2098], ["H", "1a", 0.2835, 0.4907, 0.7066], ["H", "1a", 0.2663, 0.8574, 0.6924], ["H", "1a", 0.4242, 0.9176, 0.0992], ["H", "1a", 0.3655, 0.6877, 0.1052], ["H", "1a", 0.456, 0.9366, 0.8429], ["H", "1a", 0.3835, 0.2655, 0.4543], ["H", "1a", 0.4012, 0.5773, 0.4387], ["H", "1a", 0.5523, 0.9364, 0.6783], ["H", "1a", 0.5596, 0.5959, 0.6014], ["H", "1a", 0.6374, 0.6042, 0.8208], ["H", "1a", 0.6212, 0.7964, 0.3291], ["H", "1a", 0.6385, 0.2768, 0.5674], ["H", "1a", 0.6285, 0.4707, 0.2276], ["H", "1a", 0.6142, 0.1681, 0.2679], ["H", "1a", 0.7661, 0.8717, 0.4951], ["H", "1a", 0.857, 0.9938, 0.9198], ["H", "1a", 0.8211, 0.4761, 0.0374], ["H", "1a", 0.929, 0.8009, 0.3523], ["H", "1a", 0.8651, 0.1958, 0.3853], ["H", "1a", 0.938, 0.0456, 0.1013], ["H", "1a", 0.951, 0.6143, 0.6125], ["H", "1a", 0.9414, 0.1116, 0.7022], ["O", "1a", 0.1763, 0.4423, 0.0253], ["O", "1a", 0.5079, 0.5987, 0.8766], ["O", "1a", 0.6345, 0.2544, 0.8595], ["O", "1a", 0.9121, 0.7141, 0.7915], ["O", "1a", 0.9768, 0.555, 0.5193], ["N", "1a", 0.1043, 0.8232, -0.0005], ["N", "1a", 0.3067, 0.1364, 0.7366]], "relaxed_in": "r²SCAN+rVV10", "starting_structure": "a measured one from the Crystallography Open Database"}, "ground_state": {"method": "r²SCAN+rVV10", "program": "dft", "energy_above_hull_meV_per_atom": 164, "magnetic_order": "none"}, "notes_on_the_results": {"notes": ["By Löwdin's projections, N1's p orbital along the axis of Vzz holds 1.53 electrons, and the two across it 1.18 each on average; N2's p orbital along the axis of Vzz holds 1.58 electrons, and the two across it 1.17 each on average. These counts move charge from anions to cations, so they compare only between sites with like neighbours, and to about 0.03 electron. In our tests such counts followed large changes of a gradient, but not always those of about 10%.", "Where the asymmetry is near 1, Vzz's sign and axis say little.", "The remaining notes are on the crystal's structure and ground state.", "The crystal's relaxation moved far from the starting structure.", "Its volume ends 8% smaller than in the measured structure from which it began. The calculation leaves out thermal and zero-point expansion."]}, "run_times": {"this_property": ["r²SCAN+rVV10 single point with electric field gradients (51 atoms, 105 k-points): 32 s on 16 vCPUs (AMD EPYC).", "r²SCAN+rVV10 single point (51 atoms, 105 k-points): 48 s on 16 vCPUs (AMD EPYC).", "Together these used 21 vCPU-minutes."]}}